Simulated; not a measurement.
{"formula": "CsGaS2", "space_group": "C2/c", "property": "spin–orbit splittings at the band edges", "method": {"name": "r²SCAN with spin–orbit coupling", "program": "dft", "known_error": "In our tests on 11 semiconductors with no atom heavier than tellurium, r²SCAN's split-off energies were typically 5% under the measured ones (in Carrier and Wei, arXiv:cond-mat/0403409), while its gaps are usually too narrow, and its spin splittings have had only one test against measurement (Sakano et al., arXiv:1205.3005)."}, "notes": ["The bands, and so the gap, were made self-consistent with spin–orbit coupling, with no atom moved.", "The crystal has an inversion, which with time reversal keeps every level twofold, so no band's spins are split.", "Coordinates of k are in the reciprocal axes of the conventional cell.", "The remaining notes are on the crystal's structure and ground state.", "A real form can lie above another if it is made at high pressure or temperature. DFT can also misrank two forms, as r²SCAN puts rutile above anatase, and hcp Co above bcc.", "The gap in r²SCAN+rVV10 is typically 20 to 30% too narrow, by our tests."], "values": {"r²SCAN_gap_without_the_coupling_eV": 3.78, "r²SCAN_gap_with_the_coupling_eV": 3.78, "valence_top_at": "near k = (0, 0.5, 0)", "conduction_bottom_at": "near k = (0.69, 0.02, −0.35)", "valence_spin_splitting_meV": 0, "valence_spin_splitting_coefficient_α_eV_Å": 0, "conduction_spin_splitting_meV": 0, "conduction_spin_splitting_coefficient_α_eV_Å": 0}, "structure": {"cell": {"a": 7.338, "b": 12.148, "c": 5.9, "beta": 113.45}, "sites": [["Cs", "4e", 0, 0.1443, 0.25], ["Ga", "4e", 0, 0.5033, 0.25], ["S", "8f", 0.1829, 0.3983, 0.0956]], "relaxed_in": "r²SCAN+rVV10", "starting_structure": "a measured one from the Crystallography Open Database"}, "ground_state": {"method": "r²SCAN+rVV10", "program": "dft", "energy_above_hull_meV_per_atom": 26, "magnetic_order": "none"}, "notes_on_the_results": {"notes": ["Without the coupling, neither edge is a threefold level that lies clear of the other bands, so no split-off energy is given.", "The remaining notes are on the crystal's structure and ground state.", "The crystal lies 26 meV per atom above another structure of this formula, one from OQMD in space group C2/c too but with its atoms arranged differently."]}, "run_times": {"this_property": ["r²SCAN single point, 2 runs (8 atoms): 7 s (36 k-points) and 11 s (160 k-points) on 4 vCPUs (AMD EPYC).", "r²SCAN single point with band energies, 2 runs (8 atoms, 36 k-points): 10 s (bands at 56 k-points) and 12 s (bands at 98 k-points) on 4 vCPUs (AMD EPYC).", "r²SCAN+SOC single point with band energies (8 atoms, 36 k-points, with a search for the band edges over many further k-points): 13 s on 16 vCPUs (AMD EPYC).", "Together these used 6.1 vCPU-minutes."]}}